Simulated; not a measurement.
{"formula": "CuC3N7H4", "space_group": "P-1", "property": "orbital make-up of the electronic states", "method": {"name": "r²SCAN+rVV10, with Löwdin's projections of the states", "program": "our DFT code", "known_error": "In our tests on 61 crystals, our DFT code and VASP agreed within 0.05 eV on a centre and 1 point on a share nine times in ten, but another choice of orbitals often changes a share by 10 to 60% of itself, and typically moves a centre by 0.1 eV, or by 0.3 for an early metal's d and 0.7 for a metal's p."}, "notes": ["Our DFT code projects the states on free atoms' orbitals, made orthogonal by Löwdin's method, and our own script averages over energy, so counts and shares are approximate.", "A shell's centre is the mean energy of the middle 80% of its filled states, over all its element's atoms, and its marks are the means around their 10% and 90% points. Its count includes its share of the bonds, so a formally empty shell has one too.", "What a shell has below the lowest energy that is counted, as in the 2s bands of N, O and F, is left out, so its count can be short.", "Energies are from the valence-band top, and states are counted down to −12 eV. A shell may have gaps between its marks, so its centre is a mean and needn't be a level. Weight in a distant band can pull a mark far out, and the centre too.", "The shares of the highest filled and the lowest empty state are means over any states that are degenerate with them. Those within 0.3 eV can differ, since a flatter band nearby can outweigh that state.", "The rest of the states lies in shells that aren't named, such as most elements' outer s, or in no orbital, as between the atoms. Most metals' empty p shells aren't projected on, so their neighbours' counts and shares take in part of that weight.", "The remaining notes are on the crystal's structure and ground state.", "r²SCAN makes azides too stable beside N₂. So an azide can seem stable though the real one would release energy by giving off N₂.", "Without a U, the gap in r²SCAN+rVV10 of a compound with moments on an open d shell can be several times too narrow.", "r²SCAN+rVV10 can choose the wrong magnetic order, or give one to a crystal that really has none."], "values": {"filled_shells": {"Cu 3d": {"electrons_per_atom": 9.3, "centre_eV": -2.28, "lower_mark_eV": -4.7, "upper_mark_eV": -0.6}, "C 2p": {"electrons_per_atom": 2.7, "centre_eV": -5.7, "lower_mark_eV": -9.3, "upper_mark_eV": -2.5}, "N 2p": {"electrons_per_atom": 3.2, "centre_eV": -5.16, "lower_mark_eV": -8.3, "upper_mark_eV": -0.7}, "H 1s": {"electrons_per_atom": 0.6, "centre_eV": -5.71, "lower_mark_eV": -8.9, "upper_mark_eV": -3.8}}, "shares_within_0.3_eV_of_the_valence_band_top_percent": {"N 2p": 61, "Cu 3d": 33, "C 2p": 1, "the rest": 5}, "shares_within_0.3_eV_of_the_conduction_band_bottom_percent": {"Cu 3d": 48, "N 2p": 43, "C 2p": 1, "the rest": 7}, "shares_of_the_highest_filled_state_percent": {"N 2p": 70, "Cu 3d": 24, "C 2p": 1, "the rest": 5}, "shares_of_the_lowest_empty_state_percent": {"Cu 3d": 53, "N 2p": 37, "C 2p": 1, "the rest": 9}}, "structure": {"cell": {"a": 5.827, "b": 7.331, "c": 8.169, "alpha": 75.57, "beta": 74.93, "gamma": 82.43}, "sites": [["Cu", "2i", 0.2279, 0.4698, 0.0796], ["C", "2i", 0.1117, 0.4134, 0.6244], ["C", "2i", 0.2019, 0.3875, 0.4557], ["C", "2i", 0.4213, 0.2654, 0.4072], ["N", "2i", 0.0002, 0.312, 0.0514], ["N", "2i", 0.0552, 0.8399, 0.8574], ["N", "2i", 0.0852, 0.4767, 0.3328], ["N", "2i", 0.1142, 0.984, 0.7739], ["N", "2i", 0.4071, 0.9014, 0.1969], ["N", "2i", 0.4399, 0.7786, 0.1285], ["N", "2i", 0.4732, 0.6484, 0.0569], ["H", "2i", 0.1965, 0.3405, 0.7283], ["H", "2i", 0.3861, 0.1592, 0.3455], ["H", "2i", 0.489, 0.194, 0.5208], ["H", "2i", 0.4415, 0.6497, 0.6881]], "relaxed_in": "r²SCAN+rVV10", "starting_structure": "a measured one from the Crystallography Open Database"}, "ground_state": {"method": "r²SCAN+rVV10", "program": "our DFT code", "energy_above_hull_meV_per_atom": 400, "magnetic_order": "antiferromagnetic"}, "notes_on_the_results": {"notes": ["The remaining notes are on the crystal's structure and ground state.", "Its volume ends 5% smaller than in the measured structure from which it began. The calculation leaves out thermal and zero-point expansion."]}, "run_times": {"this_property": ["Our DFT code, r²SCAN+rVV10 single point with density of states (60 atoms, 48 k-points, 384-point k-mesh for the density of states, spin-polarised): 5.3 min on 16 vCPUs (AMD EPYC)."]}}